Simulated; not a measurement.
{"series": "Hf through openings in monolayer GaSe", "what_changes": "the opening", "about": "These values are gathered from the members' own records, and the series may have further members that aren't given here. A pair of members is compared in the methods that have both. The methods disagree on it if two put it in opposite orders, each by more than any stated margin, and it's otherwise too close to tell if one is within that margin. Signs are counted likewise. A percentage is null where the mean size is within the margin. Agreement between methods doesn't show that they're right.", "quantities": [{"quantity": "the barrier for one neutral atom to pass through, from where it lands on the upper face (0 where it falls into the opening; a low one can hide a deep trap, as it leaves out the energy to get away), in eV", "methods_and_checks": ["Plane-wave PAW DFT in our DFT code, on a neutral, free-standing sheet. r²SCAN+rVV10 (in TaS₂ and NbS₂, rev-vdW-DF2) relaxed the minima and paths, which the learned potential PET-MAD-S 1.6 proposed, and the other functionals are single points at its structures. The barriers are unchecked, as we found no measured one for a metal's passage through a known opening. Against related measurements, mostly on supported sheets or bulk crystals, r²SCAN+rVV10 missed two of our marks. Taking a top under the free atom's energy plus 0.3 eV as passable, it gave 4 of 5 reported outcomes (3 of them inferred with DFT's help), but not the only one that was blocked, Au at bilayer silica. For K on graphene it gave a binding 46% (0.46 eV) stronger, and a height just over 7% lower, than those on graphite, against marks of 25% and 7%. It met our marks on 6 bond lengths in graphene's holes (1.2% off on average; 4 are EXAFS fits of N-doped carbon powders) and on adatoms' sites and magnetism (5 of 6 right, but not Co's site). The search can miss a lower path or minimum. A second one, with other random starts and twice the effort, moved 5 of 58 random cases' barriers by over 0.1 eV: one down by 0.4 eV (53%), and four up by 8 to 14%. Another learned potential led DFT to a barrier over 0.1 eV lower in 2 of 27 (by 4 to 5%), and to such a deeper minimum in 1 of 28 (by 7% of its binding). Cells about twice as large moved 10 barriers by 0.05 eV on average (1.5% of their mean, but 45% of the smallest), and their binding energies by up to 7%, though the cases that depend most on the k-mesh weren't among them. In 4 cases VASP, on the same structures, differed by up to 0.02 eV in the barrier (at most 8%) and up to 0.13 eV in the binding energy (29% of that one)."], "members": [{"member": "no defect", "note": "A trap lies on the path, out of which the atom has to climb about 3.2 eV in r²SCAN+rVV10, more than the barrier from above. The highest hop stays outside the sheet, on one face, so the crossing itself is easier than the barrier. In r²SCAN+rVV10 the cell's moment is 4 μB at the upper landing and 2 at the top, so the barrier assumes that the spin changes freely on the way.", "r²SCAN+rVV10": 0.06, "HSE06+rVV10": 0.07, "rev-vdW-DF2": 0.08, "RPBE": 0.14}, {"member": "one Se vacancy in the upper face", "note": "A trap lies on the path, out of which the atom has to climb about 3.0 eV in r²SCAN+rVV10, more than the barrier from above. On the way from below the atom meets a trap, out of which it has to climb about 1.5 eV in r²SCAN+rVV10, more than the barrier from that side. The highest hop stays outside the sheet, on one face, so the crossing itself is easier than the barrier. In r²SCAN+rVV10 the cell's moment is 0 μB at the upper landing and 2 at the top, so the barrier assumes that the spin changes freely on the way. In r²SCAN+rVV10 the opening holds the atom 3.9 eV more tightly than the perfect sheet does, so getting away costs more than passing.", "r²SCAN+rVV10": 2.27, "HSE06+rVV10": 2.34, "rev-vdW-DF2": 2.15, "RPBE": 2.16}], "agreement": {"margin": 0.1, "all methods": {"on_each_member's_sign": {"agree": 1, "disagree": 0, "too_close_to_tell": 1}, "on_each_pair's_order": {"agree": 1, "disagree": 0}}, "HSE06+rVV10 against r²SCAN+rVV10": {"on_each_member's_sign": {"agree": 1, "disagree": 0, "too_close_to_tell": 1}, "on_each_pair's_order": {"agree": 1, "disagree": 0}, "mean_difference": 0.04, "mean_absolute_difference_as_percent_of_the_mean_size": 3.4, "mean_absolute_difference_in_changes_between_members_as_percent_of_their_mean_size": 2.7}, "rev-vdW-DF2 against r²SCAN+rVV10": {"on_each_member's_sign": {"agree": 1, "disagree": 0, "too_close_to_tell": 1}, "on_each_pair's_order": {"agree": 1, "disagree": 0}, "mean_difference": -0.05, "mean_absolute_difference_as_percent_of_the_mean_size": 6.0, "mean_absolute_difference_in_changes_between_members_as_percent_of_their_mean_size": 6.3}, "RPBE against r²SCAN+rVV10": {"on_each_member's_sign": {"agree": 1, "disagree": 0, "too_close_to_tell": 1}, "on_each_pair's_order": {"agree": 1, "disagree": 0}, "mean_difference": -0.015, "mean_absolute_difference_as_percent_of_the_mean_size": 8.2, "mean_absolute_difference_in_changes_between_members_as_percent_of_their_mean_size": 8.6}}}, {"quantity": "the atom's binding energy in the deepest minimum that was found at the opening with the sheet's atoms in their places, from the free atom (positive where it binds), in eV", "methods_and_checks": ["Plane-wave PAW DFT in our DFT code, on a neutral, free-standing sheet. r²SCAN+rVV10 (in TaS₂ and NbS₂, rev-vdW-DF2) relaxed the minima and paths, which the learned potential PET-MAD-S 1.6 proposed, and the other functionals are single points at its structures. The barriers are unchecked, as we found no measured one for a metal's passage through a known opening. Against related measurements, mostly on supported sheets or bulk crystals, r²SCAN+rVV10 missed two of our marks. Taking a top under the free atom's energy plus 0.3 eV as passable, it gave 4 of 5 reported outcomes (3 of them inferred with DFT's help), but not the only one that was blocked, Au at bilayer silica. For K on graphene it gave a binding 46% (0.46 eV) stronger, and a height just over 7% lower, than those on graphite, against marks of 25% and 7%. It met our marks on 6 bond lengths in graphene's holes (1.2% off on average; 4 are EXAFS fits of N-doped carbon powders) and on adatoms' sites and magnetism (5 of 6 right, but not Co's site). The search can miss a lower path or minimum. A second one, with other random starts and twice the effort, moved 5 of 58 random cases' barriers by over 0.1 eV: one down by 0.4 eV (53%), and four up by 8 to 14%. Another learned potential led DFT to a barrier over 0.1 eV lower in 2 of 27 (by 4 to 5%), and to such a deeper minimum in 1 of 28 (by 7% of its binding). Cells about twice as large moved 10 barriers by 0.05 eV on average (1.5% of their mean, but 45% of the smallest), and their binding energies by up to 7%, though the cases that depend most on the k-mesh weren't among them. In 4 cases VASP, on the same structures, differed by up to 0.02 eV in the barrier (at most 8%) and up to 0.13 eV in the binding energy (29% of that one)."], "members": [{"member": "no defect", "note": "In r²SCAN+rVV10 a minimum with an atom of the sheet out of its place lies 0.69 eV deeper.", "r²SCAN+rVV10": 3.66, "HSE06+rVV10": 3.54, "rev-vdW-DF2": 3.78, "RPBE": 3.22}, {"member": "one Se vacancy in the upper face", "note": "In r²SCAN+rVV10 a minimum with an atom of the sheet out of its place lies 1.71 eV deeper.", "HSE06+rVV10": 5.02, "rev-vdW-DF2": 4.83, "RPBE": 3.93}]}]}